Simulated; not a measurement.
{"material": "amorphous Si₇₈B₁₄Ca₈ oxynitride with 78% N", "family": "silicate glasses and oxynitrides", "design": {"base": "Si", "second": "B", "second_percent": 14, "third": "Ca", "third_percent": 8, "fourth": null, "fourth_percent": 0, "nitrogen": 78}, "nominal_atomic_percent": {"B": 6.01, "Ca": 3.43, "N": 44.54, "O": 12.56, "Si": 33.46}, "method": "One cell of this glass, which learned potentials quenched from the melt and DFT then relaxed. One cell's values scatter about the glass's. Springs kept the hot anions from pairing. So fast a quench leaves more disorder than a real glass has, and the composition may really crystallise or unmix. VASP then calculated the cells in r²SCAN+rVV10 at one k-point, without spin. A learned potential proposes how the ions follow a strain or a field, and directions in which it slides are pinned. That can leave one cell's modulus a fifth too high. The moduli are Voigt's averages, an upper bound. Neighbours are counted within 1.32 times the cation's usual distance to its three nearest anions, and their means are over the cations. The mean bond length averages each kind of bond's median. The formation energy is from the elements' crystals and molecules, with no correction. The electrons' responses are plain r²SCAN's. The spectrum is of independent electrons on a finer mesh, with the empty bands raised by HSE06's shift. Tauc's line is fitted where α is 30,000 to 200,000 per cm, and no gap is given where it ends well below the cells' lowest transitions. The index is at 633 nm, from ε∞ in a finite field, with that spectrum's dispersion.", "check_against_measurements": {"summary": "Against measurements on dense films and bulk glasses of oxides and oxynitrides, this method's mean error, and its root-mean-square error in a change, were: density 1% low and 5% (45 cases); Young's modulus 18% low and 21% (29 cases); index 1% high and 3% (34 cases); dielectric constant κ 3% low and 37% (76 cases); Tauc gap 13% low and 23% (31 cases, and 1 with no value). Over amorphous materials of all sorts, they were 1% high and 2% for 50 bond lengths, and 1% high and 13% for 53 coordination numbers. No formation energy or thermal conductivity was compared.", "properties": {"density": {"bar": "met", "least_change_taken_as_resolved": "12%"}, "Young's modulus": {"bar": "missed, with an error in a change of 21% (23% among films), against a bar of 11% and 64% for predicting no change", "least_change_taken_as_resolved": "26%"}, "refractive index": {"bar": "missed, with an error in a change of 4.1% among films, against a bar of 3.5% and 19% for predicting no change", "least_change_taken_as_resolved": "7%"}, "dielectric constant κ": {"bar": "missed, with an error in a change of 37% (45% among films), against a bar of 15% and 90% for predicting no change", "least_change_taken_as_resolved": "45%"}, "Tauc gap": {"bar": "missed, with an error in a change of 23%, against a bar of 9% and 39% for predicting no change", "least_change_taken_as_resolved": "26%"}, "mean bond length": {"bar": "missed, with an error in a change of 2.7% among films, against a bar of 2% and 22% for predicting no change", "least_change_taken_as_resolved": "4%"}, "mean coordination number": {"bar": "missed, with an error in a change of 13% (15% among films), against a bar of 10% and 69% for predicting no change", "least_change_taken_as_resolved": "17%"}}}, "atoms_in_the_cell": {"B": 6, "Ca": 3, "N": 44, "O": 12, "Si": 33}, "density_g_per_cm3": 2.758, "youngs_modulus_gpa": 180.676, "mean_coordination": 4.024, "mean_bond_length_angstrom": 1.797, "formation_energy_ev_per_atom": -1.398, "static_dielectric_constant": 8.005, "refractive_index": 1.9, "tauc_gap_ev": 4.646, "bulk_modulus_gpa": 115.938, "shear_modulus_gpa": 72.837, "electronic_dielectric_constant": 3.513, "hse06_gap_between_levels_at_gamma_ev": 3.862, "failures": [], "structure_from_the_learned_potential": {"cubic_cell_side_angstrom": 10.509, "positions_angstrom": {"B": [[4.868, 10.491, 4.711], [9.365, 8.418, 8.644], [2.817, 6.889, 2.166], [4.946, 4.117, 4.645], [0.333, 7.24, 2.192], [3.932, 3.186, 8.376]], "Ca": [[3.615, 8.378, 7.364], [1.013, 5.429, 8.216], [0.118, 4.466, 1.925]], "N": [[2.352, 10.278, 1.813], [9.317, 3.664, 7.137], [7.836, 2.329, 4.796], [3.84, 6.969, 1.17], [8.478, 7.906, 9.706], [9.716, 9.796, 8.391], [6.34, 9.46, 8.769], [1.548, 6.471, 1.477], [5.913, 5.168, 4.979], [4.695, 4.119, 9.018], [6.508, 3.199, 0.825], [9.366, 5.05, 9.634], [1.242, 2.455, 1.557], [5.814, 6.778, 9.946], [3.0, 7.648, 3.323], [3.072, 2.401, 7.671], [10.293, 3.344, 4.261], [0.37, 1.728, 8.735], [6.648, 8.484, 1.258], [2.949, 6.342, 9.139], [4.079, 1.938, 1.234], [6.48, 6.28, 2.346], [4.124, 10.043, 5.833], [9.251, 6.654, 1.557], [9.874, 7.336, 7.809], [9.825, 5.945, 5.807], [4.734, 9.9, 3.315], [2.734, 0.857, 9.927], [1.731, 10.329, 7.215], [7.469, 5.55, 7.511], [1.794, 7.276, 6.046], [6.545, 0.984, 1.974], [2.146, 1.628, 5.029], [5.487, 1.543, 9.315], [4.885, 6.46, 7.258], [9.902, 8.886, 5.716], [5.33, 3.665, 3.276], [10.184, 1.175, 6.118], [7.437, 7.463, 5.955], [1.904, 9.531, 4.408], [8.989, 2.351, 1.908], [1.154, 3.679, 6.534], [8.111, 1.044, 9.921], [10.471, 0.221, 0.549]], "O": [[5.593, 1.132, 4.861], [7.297, 3.364, 8.87], [0.261, 8.592, 1.915], [1.755, 8.523, 10.257], [10.491, 0.798, 3.36], [0.471, 7.005, 3.607], [3.863, 3.788, 5.426], [7.552, 10.106, 5.156], [7.132, 1.121, 7.2], [8.12, 4.494, 3.226], [8.266, 8.244, 3.525], [4.79, 9.941, 0.552]], "Si": [[9.733, 0.583, 9.567], [8.656, 2.969, 3.602], [2.501, 7.061, 0.06], [5.465, 2.466, 2.053], [1.72, 7.801, 4.427], [8.369, 4.4, 8.341], [6.24, 6.161, 6.368], [7.66, 1.831, 0.938], [2.629, 2.931, 6.011], [2.001, 1.104, 8.445], [6.802, 0.545, 8.688], [10.44, 2.441, 7.257], [9.02, 6.451, 10.406], [5.749, 9.986, 1.902], [0.168, 7.417, 6.24], [7.814, 7.418, 2.248], [10.203, 4.309, 5.722], [2.548, 0.008, 5.639], [6.774, 8.294, 9.812], [7.083, 1.111, 5.544], [2.464, 1.414, 1.172], [5.507, 6.993, 1.125], [4.613, 5.982, 8.821], [5.982, 3.15, 9.726], [10.444, 1.426, 1.832], [8.255, 8.703, 5.088], [6.555, 4.922, 3.382], [3.075, 9.419, 3.129], [10.462, 10.136, 6.819], [1.111, 9.506, 0.926], [8.581, 6.579, 6.848], [4.381, 0.848, 10.381], [0.43, 1.695, 4.628]]}}, "structure_relaxed_by_dft": {"cubic_cell_side_angstrom": 10.496, "positions_angstrom": {"B": [[4.869, 10.486, 4.711], [9.292, 8.43, 8.553], [2.95, 6.881, 2.236], [4.923, 4.125, 4.674], [0.707, 7.253, 2.395], [4.254, 2.794, 8.445]], "Ca": [[3.768, 8.495, 7.509], [1.097, 5.525, 8.094], [10.432, 4.47, 1.64]], "N": [[2.297, 10.209, 1.826], [9.284, 3.626, 7.065], [7.823, 2.348, 4.764], [3.858, 7.124, 1.168], [8.375, 7.917, 9.557], [9.63, 9.815, 8.321], [6.167, 9.51, 8.754], [1.659, 6.429, 1.586], [5.903, 5.168, 4.995], [4.74, 4.082, 8.938], [6.468, 3.183, 0.857], [9.435, 5.072, 9.519], [1.185, 2.425, 1.517], [5.806, 6.755, 9.919], [3.159, 7.593, 3.423], [3.141, 2.29, 7.672], [10.296, 3.34, 4.223], [0.34, 1.704, 8.735], [6.618, 8.5, 1.221], [2.96, 6.308, 9.187], [4.03, 1.943, 1.264], [6.372, 6.322, 2.403], [4.162, 10.041, 5.857], [8.956, 6.532, 1.4], [9.849, 7.356, 7.751], [9.84, 5.934, 5.777], [4.723, 9.908, 3.304], [2.697, 0.839, 9.935], [1.72, 10.297, 7.219], [7.466, 5.534, 7.487], [1.823, 7.255, 6.193], [6.516, 0.992, 1.988], [2.171, 1.616, 5.038], [5.302, 1.724, 9.178], [4.878, 6.505, 7.258], [9.897, 8.893, 5.662], [5.291, 3.68, 3.289], [10.187, 1.183, 6.092], [7.436, 7.464, 5.935], [1.958, 9.469, 4.456], [8.958, 2.35, 1.889], [1.161, 3.647, 6.537], [8.002, 1.012, 9.898], [10.358, 0.146, 0.561]], "O": [[5.566, 1.163, 4.822], [7.395, 3.352, 8.941], [0.252, 8.455, 1.976], [1.653, 8.45, 10.271], [10.487, 0.78, 3.357], [0.678, 6.971, 3.742], [3.85, 3.802, 5.462], [7.528, 10.105, 5.128], [7.06, 1.156, 7.155], [8.082, 4.508, 3.209], [8.253, 8.225, 3.481], [4.804, 10.003, 0.53]], "Si": [[9.66, 0.567, 9.531], [8.656, 2.998, 3.588], [2.51, 7.054, 0.096], [5.421, 2.461, 2.093], [1.938, 7.744, 4.59], [8.409, 4.39, 8.288], [6.229, 6.175, 6.366], [7.617, 1.818, 0.948], [2.668, 2.895, 6.081], [2.005, 1.099, 8.426], [6.714, 0.584, 8.625], [10.433, 2.436, 7.25], [8.86, 6.43, 10.271], [5.736, 9.981, 1.9], [0.171, 7.429, 6.201], [7.756, 7.399, 2.207], [10.208, 4.291, 5.692], [2.575, 0.004, 5.669], [6.701, 8.311, 9.755], [7.062, 1.133, 5.489], [2.418, 1.381, 1.186], [5.509, 7.015, 1.112], [4.594, 5.904, 8.784], [6.031, 3.286, 9.743], [10.391, 1.392, 1.829], [8.248, 8.699, 5.044], [6.512, 4.94, 3.392], [3.088, 9.387, 3.144], [10.446, 10.135, 6.783], [1.029, 9.442, 0.958], [8.582, 6.559, 6.814], [4.328, 0.905, 10.38], [0.46, 1.701, 4.612]]}}, "run_times": ["melt and quench on the learned potential PET-MAD-S 1.6, 6 runs (98 to 100 atoms): 6,685 to 7,500 s each on 4 vCPUs (AMD EPYC).", "r²SCAN+rVV10 relaxation in VASP, 6 runs (98 to 100 atoms): 194 to 323 s each on 16 vCPUs (AMD EPYC, Intel Xeon).", "r²SCAN response to a field in VASP, 4 runs (98 to 100 atoms): 521 to 625 s each on 16 vCPUs (AMD EPYC, Intel Xeon).", "r²SCAN+rVV10 force constants in VASP, 4 runs (98 to 100 atoms): 381 to 623 s each on 16 vCPUs (AMD EPYC, Intel Xeon).", "r²SCAN+rVV10 elastic constants in VASP, 6 runs (98 to 100 atoms): 494 to 839 s each on 16 vCPUs (AMD EPYC, Intel Xeon).", "HSE06 levels in VASP, 4 runs (98 to 100 atoms): 93 to 380 s each on 16 vCPUs (AMD EPYC).", "r²SCAN optical spectrum in VASP, 4 runs (98 to 100 atoms): 316 to 538 s each on 16 vCPUs (AMD EPYC, Intel Xeon)."]}